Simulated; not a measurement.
{"formula": "YCu8Ga4", "space_group": "I4/mmm", "property": "relaxed structure and formation energy", "method": {"name": "r²SCAN", "program": "dft", "known_error": "On alloys and other crystals with few anions or none in our tests, it missed measured formation enthalpies by 0.05 eV per atom and volumes by 1.5% on average. Its competing phases and elements may have used any of our builds. Put on one zero, their energies agreed within 0.13 meV per atom in nine of ten, but about one magnetic run in fifty ended in another state."}, "notes": ["A learned potential took the relaxation's first steps, and DFT finished it. No distortion of lower symmetry was looked for, except any that an order of spins or orbitals brings, so the crystal may be unstable against one.", "The hull is built from a list of measured and predicted phases of these elements, in the same method. Most of those were relaxed by a learned potential and then loosely by DFT, which in a few left the potential's cell as it was.", "In our tests the cohesive energies of 22 transition metals missed by 0.4 eV per atom on average, and a compound carries its elements' errors in proportion.", "The states at the Fermi level are averaged over about 0.1 eV.", "A label such as Cu1 counts that element's sites, in the structure's order.", "The formation energy is relative to hcp Y (ferromagnetic in r²SCAN, unlike the real metal; the moments lower that metal by about 40 meV per Y atom), fcc Cu and α-Ga.", "Our list of phases has no other structure of this formula, so none was compared."], "structure": {"cell": {"a": 8.488, "c": 4.986}, "sites": [["Y", "2a", 0, 0, 0], ["Cu", "8i", 0.3551, 0, 0], ["Cu", "8j", 0.2808, 0.5, 0], ["Ga", "8f", 0.25, 0.25, 0.25]], "relaxed_in": "r²SCAN", "before_relaxation": {"source": "a calculated one from the Alexandria database", "space_group": "I4/mmm", "cell": {"a": 8.59, "c": 5.047}, "sites": [["Y", "2a", 0, 0, 0], ["Cu", "8i", 0.3542, 0, 0], ["Cu", "8j", 0.2822, 0.5, 0], ["Ga", "8f", 0.25, 0.25, 0.25]]}}, "values": {"formation_energy_eV_per_atom": -0.196, "energy_above_hull_meV_per_atom": 61, "cohesive_energy_eV_per_atom": 3.78, "band_gap_eV": 0.0, "states_at_fermi_level_per_eV_per_atom": 0.3, "unenhanced_sommerfeld_coefficient_mJ_per_K2_per_mol_of_atoms": 0.72, "density_g_per_cm3": 8.1, "volume_Å3_per_atom": 13.82, "magnetic_order": "none", "dimensions_of_bonding": 3, "is_polar": false, "nearest_neighbours_Å": {"Cu–Cu": 2.46, "Cu–Ga": 2.47, "Y–Cu": 3.01}, "neighbours": {"Y": "12 Cu (4 at 3.01 and 8 at 3.11 Å) and 8 Ga at 3.25 Å", "Cu1": "9 Cu at 2.46 to 3.04 Å, 4 Ga at 2.62 Å and 1 Y at 3.01 Å", "Cu2": "4 Ga at 2.47 Å, 6 Cu (2 at 2.63, 2 at 2.68 and 2 at 2.75 Å) and 2 Y at 3.11 Å [distorted icosahedron]", "Ga": "8 Cu (4 at 2.47 and 4 at 2.62 Å), 2 Ga at 2.49 Å and 2 Y at 3.25 Å [icosahedron]"}, "lowest_mixture_of_other_formulas": [{"formula": "YCu9Ga4", "space_group": "I4/mcm", "share_of_atoms": 0.718, "formation_energy_eV_per_atom": -0.239, "structure_is_by_analogy": true}, {"formula": "Cu3Ga", "space_group": "P6_3/mmc", "share_of_atoms": 0.154, "formation_energy_eV_per_atom": -0.105, "structure_is_from": "the Materials Project"}, {"formula": "Y2Cu3Ga5", "space_group": "Ibam", "share_of_atoms": 0.128, "formation_energy_eV_per_atom": -0.536, "structure_is_from": "Alexandria"}], "energy_above_that_mixture_meV_per_atom": 61}, "notes_on_the_results": {"notes": ["No lower state came from starting with parallel spins."]}, "run_times": {"relaxation_and_ground_state": ["The learned potential PET-MAD, first guess at the structure, which DFT may not use (13 atoms): 16 s on 4 vCPUs (AMD EPYC).", "r²SCAN single point, 5 runs (13 atoms): from 16 s (48 k-points, spin-polarised) to 27 s (180 k-points, spin-polarised, light settings) on 4 vCPUs (Intel Xeon), summing to 1.7 min.", "r²SCAN relaxation, 2 runs (13 atoms): 11 s (256 k-points, 5 steps) and 16 s (500 k-points, 4 steps) on 16 vCPUs (Intel Xeon).", "r²SCAN single point with band energies (13 atoms, 256 k-points, bands at 140 k-points): 16 s on 16 vCPUs (Intel Xeon).", "Together these used 19 vCPU-minutes."]}}